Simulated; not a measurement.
{"formula": "TaNb2VTe8", "space_group": "R3m", "property": "band gap", "method": {"name": "HSE06, without phonons or spin–orbit coupling", "program": "dft", "known_error": "In our tests HSE06 left no gap in two magnets that are measured to have one of about 1 eV or more."}, "notes": ["The calculation keeps the crystal's symmetry, so it could miss a gap that needs orbitals or charges to order, or atoms to pair.", "Spin–orbit coupling, which is left out, can open a gap in a partly filled 4d or 5d shell.", "The remaining notes are on the crystal's structure and ground state.", "r²SCAN+rVV10 can give a metal moments that are too large, or that the real one lacks, and can choose the wrong order."], "caution": "The crystal's structure or ground state is in some doubt; see the notes after the results.", "values": {"band_gap_eV": 0.0}, "structure": {"cell": {"a": 3.686, "c": 83.108}, "sites": [["Ta", "3a", 0, 0, 0], ["Nb", "3a", 0, 0, 0.249], ["Nb", "3a", 0, 0, 0.7511], ["V", "3a", 0, 0, 0.5002], ["Te", "3a", 0, 0, 0.0624], ["Te", "3a", 0, 0, 0.1064], ["Te", "3a", 0, 0, 0.3115], ["Te", "3a", 0, 0, 0.3552], ["Te", "3a", 0, 0, 0.5605], ["Te", "3a", 0, 0, 0.6045], ["Te", "3a", 0, 0, 0.8131], ["Te", "3a", 0, 0, 0.8541]], "relaxed_in": "r²SCAN+rVV10", "starting_structure": "a calculated one, made by putting other elements into a structure from the Materials Project or the Crystallography Open Database and relaxing it with the learned potential PET-OMat"}, "ground_state": {"method": "r²SCAN+rVV10", "program": "dft", "energy_above_hull_meV_per_atom": 45, "band_gap_eV": 0.0, "band_gap_with_spin_orbit_eV": 0.0, "magnetic_order": "ferromagnetic", "kind_of_order_is_decided_in_this_method": false}, "notes_on_the_results": {"notes": ["Neither spin has a gap at the Fermi level in HSE06.", "The remaining notes are on the crystal's structure and ground state.", "The magnetic order is undecided, since the lowest states are too close to rank with confidence."]}, "run_times": {"this_property": ["HSE06 single point with band energies (12 atoms, 64 k-points, bands at 6 k-points, spin-polarised): 3.4 min on 16 vCPUs (AMD EPYC).", "HSE06 single point with band energies (12 atoms, 64 k-points, bands at 6 k-points, spin-polarised): 3.1 min on 32 vCPUs (AMD EPYC).", "PBEsol+U single point, 4 runs (12 atoms, 16 k-points, spin-polarised): 27 s to 2.6 min each on 4 vCPUs (AMD EPYC), summing to 4.8 min.", "PBEsol+U search for the lowest filling of the orbitals (12 atoms, 16 k-points, spin-polarised, light settings): 11 min on 4 vCPUs (AMD EPYC).", "PBEsol+U single point, 3 runs (12 atoms, 16 k-points, spin-polarised): 24 to 33 s each on 4 vCPUs (AMD EPYC), summing to 84 s.", "Together these used 3.7 vCPU-hours."]}}